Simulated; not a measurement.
{"formula": "K3ZrS3", "space_group": "C2/m", "property": "electric field gradients and quadrupole couplings", "method": {"name": "r²SCAN+rVV10", "program": "dft", "known_error": "In our tests on 74 crystals, 83 quadrupole couplings of various elements lay typically 10% from the measured ones, and within 25% four times in five, though small ones can be far off."}, "notes": ["The gradients are for atoms at rest. Vzz is the tensor's principal value of largest size. A coupling is the size of eQVzz/h, for the isotope's tabulated quadrupole moment Q (Stone, IAEA, INDC(NDS)-0833, 2021). A site's number counts its element's sites in the structure's order."], "caution": "The crystal's structure or ground state is in some doubt; see the notes after the results.", "structure": {"cell": {"a": 8.619, "b": 13.035, "c": 7.673, "beta": 101.61}, "sites": [["K", "4g", 0, 0.1722, 0], ["K", "4h", 0, 0.2635, 0.5], ["K", "4i", 0.3889, 0, 0.1425], ["Zr", "4i", 0.1697, 0, 0.6381], ["S", "4i", 0.1027, 0, 0.3034], ["S", "8j", 0.1993, 0.348, 0.2232]], "relaxed_in": "r²SCAN+rVV10", "starting_structure": "a guess, made by putting other elements into a known structure and scaling its cell"}, "values": {"sites": {"K1": {"Vzz_1e21_V_per_m2": -0.44, "asymmetry": 0.56, "Vzz_axis": "along b", "isotope": "39K", "quadrupole_coupling_size_MHz": 0.646, "highest_NQR_line_MHz": 0.34}, "K2": {"Vzz_1e21_V_per_m2": -1.75, "asymmetry": 0.77, "Vzz_axis": "at 25° to its shortest bond (to S)", "isotope": "39K", "quadrupole_coupling_size_MHz": 2.55, "highest_NQR_line_MHz": 1.4}, "K3": {"Vzz_1e21_V_per_m2": -1.75, "asymmetry": 0.06, "Vzz_axis": "at 36° to its shortest bond (to S)", "isotope": "39K", "quadrupole_coupling_size_MHz": 2.55, "highest_NQR_line_MHz": 1.28}, "Zr": {"Vzz_1e21_V_per_m2": -7.88, "asymmetry": 0.52, "isotope": "91Zr", "quadrupole_coupling_size_MHz": 33.6, "highest_NQR_line_MHz": 9.6}, "S1": {"Vzz_1e21_V_per_m2": -2.68, "asymmetry": 0.6, "isotope": "33S", "quadrupole_coupling_size_MHz": 4.5, "highest_NQR_line_MHz": 2.38}, "S2": {"Vzz_1e21_V_per_m2": -2.46, "asymmetry": 0.32, "isotope": "33S", "quadrupole_coupling_size_MHz": 4.12, "highest_NQR_line_MHz": 2.09}}}, "ground_state": {"method": "r²SCAN+rVV10", "program": "dft", "energy_above_hull_meV_per_atom": 56, "magnetic_order": "none"}, "notes_on_the_results": {"notes": ["The remaining notes are on the crystal's structure and ground state.", "At its size, the gap in r²SCAN+rVV10 is typically 20 to 40% too narrow, by our tests, and can be under half the real one."]}, "run_times": {"this_property": ["r²SCAN+rVV10 single point with electric field gradients (14 atoms, 96 k-points): 20 s on 16 vCPUs (Intel Xeon)."]}}